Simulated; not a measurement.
{"formula": "RhIrZn4Si2", "space_group": "P-6m2", "property": "orbital make-up of the electronic states", "method": {"name": "r²SCAN, with Löwdin's projections of the states", "program": "our DFT code", "known_error": "In our tests on 61 crystals, our DFT code and VASP agreed within 0.05 eV on a centre and 1 point on a share nine times in ten, but another choice of orbitals often changes a share by 10 to 60% of itself, and typically moves a centre by 0.1 eV, or by 0.3 for an early metal's d and 0.7 for a metal's p."}, "notes": ["Our DFT code projects the states on free atoms' orbitals, made orthogonal by Löwdin's method, and our own script averages over energy, so counts and shares are approximate.", "A shell's centre is the mean energy of the middle 80% of its filled states, over all its element's atoms, and its marks are the means around their 10% and 90% points. Its count includes its share of the bonds, so a formally empty shell has one too.", "In our tests against measurement (in arXiv:1505.05245 and arXiv:2007.11150), r²SCAN put the d states of Zn and Cd 1.6 to 3.2 eV too high.", "Energies are from the Fermi level, and states are counted down to −12 eV, or −17 for Zn 3d and Si 3p. A shell may have gaps between its marks, so its centre is a mean and needn't be a level. Weight in a distant band can pull a mark far out, and the centre too.", "Densities of states are of both spins, and are converged to about 5%, except beside narrow peaks and in dips. Those at the Fermi level are averaged over about 0.1 eV, so beside a steep edge they take in its tail.", "The rest of the states lies in shells that aren't named, such as most elements' outer s, or in no orbital, as between the atoms. Most metals' empty p shells aren't projected on, so their neighbours' counts and shares take in part of that weight.", "These states are calculated without spin–orbit coupling, which would split Ir 5d."], "values": {"filled_shells": {"Rh 4d": {"electrons_per_atom": 8.6, "centre_eV": -3.45, "lower_mark_eV": -6.1, "upper_mark_eV": -1.6}, "Ir 5d": {"electrons_per_atom": 8.4, "centre_eV": -3.71, "lower_mark_eV": -6.6, "upper_mark_eV": -1.6}, "Zn 3d": {"electrons_per_atom": 10.0, "centre_eV": -7.58, "lower_mark_eV": -8.0, "upper_mark_eV": -6.8}, "Si 3p": {"electrons_per_atom": 3.3, "centre_eV": -4.26, "lower_mark_eV": -7.9, "upper_mark_eV": -0.8}}, "states_at_the_fermi_level_per_eV_per_atom": 0.16, "mean_states_per_eV_per_atom_in_ranges_from_the_fermi_level": {"−1.5 to 0 eV": 0.35, "−0.3 to 0 eV": 0.19, "0 to 0.3 eV": 0.15, "0 to 1.5 eV": 0.15}, "shares_at_the_fermi_level_percent": {"Si 3p": 39, "Ir 5d": 15, "Rh 4d": 15, "Zn 3d": 2, "the rest": 29}, "states_at_the_fermi_level_per_eV_per_atom_of_its_element": {"Rh 4d": 0.2, "Ir 5d": 0.2, "Zn 3d": 0.007, "Si 3p": 0.26}}, "structure": {"cell": {"a": 4.039, "c": 8.243}, "sites": [["Rh", "1a", 0, 0, 0], ["Ir", "1d", "1/3", "2/3", 0.5], ["Zn", "2g", 0, 0, 0.3216], ["Zn", "2h", "1/3", "2/3", 0.1747], ["Si", "1e", "2/3", "1/3", 0], ["Si", "1f", "2/3", "1/3", 0.5]], "relaxed_in": "r²SCAN", "starting_structure": "a calculated one from the Open Quantum Materials Database"}, "ground_state": {"method": "r²SCAN", "program": "our DFT code", "energy_above_hull_meV_per_atom": 2, "magnetic_order": "none"}, "notes_on_the_results": {"notes": ["Within 1.5 eV of the Fermi level the density of states, per eV and atom and averaged over about 0.1 eV, is highest (0.51) at −0.90 eV. Within 1.5 eV of the Fermi level it is lowest (0.12) at +0.65 eV."]}, "run_times": {"this_property": ["Our DFT code, r²SCAN single point with density of states (8 atoms, 500 k-points, 2,888-point k-mesh for the density of states): 56 s on 4 vCPUs (AMD EPYC)."]}}